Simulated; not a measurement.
{"material": "Rh(111) on LaScO₃(001) (orthorhombic perovskite structure)", "family": "metal films on oxides and halides", "design": {"metal": "Rh(111)", "substrate": "LaScO3(001)"}, "interface": "Rh(111) on LaScO₃(001) (orthorhombic perovskite structure)", "metal_structure": "fcc", "model": "A clean film on a clean face, at 0 K. It is strained to a common cell with at least six of its atoms to a layer, and never to a smaller one or a multiple of that, even where the two lattices match, so it usually meets the face at many different sites. The work of adhesion is the work to part them, or twice the metal's surface energy if that is less. The contact angle follows from it by the Young–Dupré equation.", "method": "r²SCAN+rVV10 with PAW at 450 eV, in the DFT code. The learned potential PET-MAD searched for the face's reconstruction and the film's placing, and DFT relaxed the lowest that it found, with the ceramic's lower half held and the film's outer layers rigid. There is no dipole correction. Each material's crystal and surface energy, and an insulator's band edges, were calculated once beforehand, and aren't among this design's timed runs.", "check_against_measurements": {"summary": "The work of adhesion was compared with published wetting, mostly read at second hand (Harding 1970, Ogino 1973, Li 1992, Gladkikh 2015, and others). Nearly all is of liquid drops, whose works were divided by 0.78, the median ratio of the liquids' measured tensions to the calculated surface energies. On 46 pairs, changes were 0.73 J/m² off, against 0.84 for predicting none, but changes of substrate alone were no better than predicting none, and Fe, Co and Ni on silica came out about 1 J/m² too low. So the least change is supported only for a change of metal. A single contact angle, fitted to all pairs, does better, at 0.60. Pairs that reacted in the laboratory were left out, though some are allowed here, such as Ti on MgO. The angle was not scored, and the height and the barrier are unchecked. Three pairs that were found later, on Y₂O₃ and BaTiO₃, were missed by 0.4 to 0.6 J/m², and leave those figures nearly as they are. Only 16 of the listed crystals were compared, so the rest are unchecked, as are films of Sb, Bi and compounds.", "properties": {"work of adhesion": {"bar": "missed, with an error in a change of 0.73 J/m² where at most 0.45 was allowed, and 73% of signs right where 80% were needed", "least_change_taken_as_resolved": "0.8 J/m²"}}, "failed": {"a work of adhesion's change between two substrates": "an error in a change of 0.68 J/m², against a bar of 0.45 and 0.60 for predicting no change"}}, "work_of_adhesion_J_per_m2": 1.67, "work_to_part_J_per_m2": 1.67, "work_to_part_before_sides_relax_J_per_m2": 2.12, "work_to_part_by_PET_MAD_J_per_m2": 1.24, "given_back_as_sides_relax_J_per_m2": {"film": 0.13, "ceramic": 0.31}, "contact_angle_degrees": 112, "metal_surface_energy_J_per_m2": 2.67, "ceramic_surface_energy_mean_of_both_faces_J_per_m2": 1.52, "first_layer_above_highest_ceramic_atom_angstrom": 1.77, "first_layer_to_nearest_ceramic_atom": {"Rh–O": {"least_angstrom": 2.02, "mean_angstrom": 2.64, "film_atoms": 15, "film_atoms_near_the_least": 7, "near_means_within_angstrom": 0.35}, "Rh–La": {"least_angstrom": 2.98, "mean_angstrom": 3.45, "film_atoms": 15, "film_atoms_near_the_least": 6, "near_means_within_angstrom": 0.35}, "Rh–Sc": {"least_angstrom": 2.91, "mean_angstrom": 3.44, "film_atoms": 15, "film_atoms_near_the_least": 6, "near_means_within_angstrom": 0.35}}, "in_the_top_angstrom_of_a_cell_of_the_bare_face": "3 O, 2 La and 2 Sc", "area_angstrom2": 93.2, "film_principal_strains": [0.06, -0.0563], "angle_as_laid_between_film_shortest_in_plane_bond_and_face_shortest_repeat_degrees": 25.0, "k_mesh": [3, 2, 1], "electron_barrier_with_HSE06_edges_eV": 2.73, "ceramic_HSE06_gap_on_its_mesh_eV": 5.86, "barrier_range_over_the_middle_atoms_eV": 0.38, "barrier_definition": "The bulk's HSE06 conduction edge, lined up on the electrostatic potential at the slab's middle atoms, less the slab's r²SCAN+rVV10 Fermi level. The range is the span of those atoms' line-ups. That span is between single sites of a thin, relaxed slab, and isn't the mean's error. In 173 test designs the innermost atoms alone moved the mean by at most about 0.25 eV.", "bulk_HSE06_and_r2SCAN_edges_seconds_on_16_CPUs": 309, "crystals": ["LaScO₃ is indexed in Pnma, with a = 5.776 Å, b = 8.071 Å, c = 5.665 Å, as DFT relaxed it. It started from the Crystallography Open Database's entry 1532823, which PET-MAD relaxed first."], "structure_relaxed_by_PET_MAD": {"cell_angstrom": [[0.0, 8.071, 0.0], [-11.551, 0.0, 0.0], [0.0, 0.0, 29.702]], "elements": ["O", "O", "O", "O", "O", "O", "La", "La", "Sc", "Sc", "Sc", "Sc", "La", "La", "O", "O", "O", "O", "O", "O", "O", "O", "O", "O", "O", "O", "La", "La", "Sc", "Sc", "Sc", "Sc", "La", "La", "O", "O", "O", "O", "O", "O", "O", "O", "O", "O", "O", "O", "La", "La", "Sc", "Sc", "Sc", "Sc", "La", "La", "O", "O", "O", "O", "O", "O", "O", "O", "O", "O", "O", "O", "La", "La", "Sc", "Sc", "Sc", "Sc", "La", "La", "O", "O", "O", "O", "O", "O", "Rh", "Rh", "Rh", "Rh", "Rh", "Rh", "Rh", "Rh", "Rh", "Rh", "Rh", "Rh", "Rh", "Rh", "Rh", "Rh", "Rh", "Rh", "Rh", "Rh", "Rh", "Rh", "Rh", "Rh", "Rh", "Rh", "Rh", "Rh", "Rh", "Rh", "Rh", "Rh", "Rh", "Rh", "Rh", "Rh", "Rh", "Rh", "Rh", "Rh", "Rh", "Rh", "Rh", "Rh", "Rh", "Rh", "Rh", "Rh", "Rh", "Rh", "Rh", "Rh", "Rh", "Rh", "Rh", "Rh", "Rh", "Rh", "Rh", "Rh"], "positions_angstrom": [[-2.062, 4.114, 5.5], [-7.838, 4.114, 5.5], [-2.063, 8.003, 5.502], [-7.838, 8.003, 5.502], [-11.281, 2.022, 5.806], [-5.505, 2.022, 5.806], [-3.078, 6.058, 6.321], [-8.854, 6.058, 6.321], [-6.022, 0.083, 6.372], [-0.246, 0.083, 6.372], [-6.022, 3.96, 6.371], [-0.246, 3.96, 6.371], [-3.091, 2.023, 6.149], [-8.867, 2.023, 6.149], [-5.626, 6.058, 6.53], [-11.402, 6.058, 6.53], [-4.145, 3.757, 7.514], [-9.921, 3.757, 7.514], [-4.145, 0.295, 7.516], [-9.921, 0.295, 7.516], [-1.11, 3.684, 8.126], [-6.886, 3.684, 8.126], [-1.109, 0.357, 8.128], [-6.885, 0.357, 8.128], [-2.651, 6.056, 8.607], [-8.427, 6.056, 8.607], [-5.522, 2.021, 9.157], [-11.298, 2.021, 9.157], [-2.899, 8.07, 9.166], [-8.675, 8.07, 9.166], [-2.899, 4.042, 9.165], [-8.675, 4.042, 9.165], [-0.192, 6.056, 9.18], [-5.967, 6.056, 9.18], [-3.073, 2.02, 9.693], [-8.848, 2.02, 9.693], [-4.596, 4.453, 10.339], [-10.372, 4.453, 10.339], [-4.596, 7.654, 10.339], [-10.372, 7.654, 10.339], [-1.71, 4.459, 10.864], [-7.49, 4.461, 10.872], [-1.715, 7.649, 10.868], [-7.488, 7.641, 10.868], [-0.2, 2.017, 11.479], [-5.987, 2.018, 11.5], [-3.129, 6.05, 11.955], [-8.902, 6.059, 11.97], [-5.795, 8.063, 12.028], [-0.011, 8.077, 12.013], [-5.789, 4.043, 12.023], [-0.012, 4.03, 12.016], [-2.652, 2.013, 12.066], [-8.426, 2.024, 12.061], [-5.561, 6.052, 12.55], [-11.35, 6.054, 12.518], [-4.034, 3.635, 13.123], [-9.804, 3.627, 13.151], [-4.06, 0.391, 13.17], [-9.777, 0.372, 13.096], [-1.236, 3.622, 13.701], [-6.979, 3.684, 13.752], [-1.254, 0.413, 13.719], [-6.968, 0.346, 13.748], [-2.708, 6.066, 14.358], [-8.457, 6.047, 14.402], [-5.634, 2.036, 14.886], [0.132, 2.03, 14.933], [-2.983, 0.027, 14.865], [-8.749, 0.002, 14.855], [-2.963, 4.025, 14.842], [-8.754, 4.03, 14.889], [-0.283, 6.074, 14.817], [-6.033, 6.06, 14.872], [-3.19, 2.012, 15.408], [-8.765, 1.998, 15.399], [-4.76, 4.304, 15.714], [-10.636, 4.28, 15.638], [-4.821, 7.844, 15.863], [-10.647, 7.892, 15.581], [-8.349, 4.248, 17.816], [-10.806, 4.85, 17.591], [-1.508, 3.473, 17.698], [-3.876, 4.566, 17.577], [-6.176, 5.65, 17.847], [-8.357, 6.875, 17.66], [-10.79, 7.636, 17.588], [-1.52, 6.151, 17.679], [-3.818, 7.275, 17.645], [-6.163, 8.307, 17.551], [-8.38, 1.581, 17.452], [-10.833, 2.227, 17.823], [-1.491, 8.826, 17.712], [-3.711, 1.951, 17.571], [-6.149, 2.996, 17.737], [-7.636, 2.75, 19.869], [-9.991, 3.692, 19.877], [-0.743, 2.142, 19.916], [-3.054, 3.233, 19.834], [-5.35, 4.323, 19.919], [-7.643, 5.504, 19.955], [-10.02, 6.341, 19.751], [-0.724, 4.854, 19.849], [-3.074, 5.895, 19.77], [-5.347, 7.034, 19.914], [-7.586, 8.244, 19.698], [-9.984, 0.967, 19.867], [-0.706, 7.533, 19.84], [-3.038, 8.587, 19.856], [-5.307, 1.645, 19.812], [-6.878, 1.372, 22.015], [-9.188, 2.448, 22.015], [0.053, 0.834, 22.015], [-2.257, 1.91, 22.015], [-4.568, 2.986, 22.015], [-6.878, 4.063, 22.015], [-9.188, 5.139, 22.015], [0.053, 3.525, 22.015], [-2.257, 4.601, 22.015], [-4.568, 5.677, 22.015], [-6.878, 6.753, 22.015], [-9.188, 7.829, 22.015], [0.053, 6.215, 22.015], [-2.257, 7.291, 22.015], [-4.568, 8.367, 22.015], [-8.418, 3.883, 24.202], [-10.728, 4.96, 24.202], [-1.487, 3.345, 24.202], [-3.797, 4.422, 24.202], [-6.108, 5.498, 24.202], [-8.418, 6.574, 24.202], [-10.728, 7.65, 24.202], [-1.487, 6.036, 24.202], [-3.797, 7.112, 24.202], [-6.108, 8.188, 24.202], [-8.418, 1.193, 24.202], [-10.728, 2.269, 24.202], [-1.487, 8.726, 24.202], [-3.797, 1.731, 24.202], [-6.108, 2.807, 24.202]]}, "structure_relaxed_by_DFT": {"cell_angstrom": [[0.0, 8.071, 0.0], [-11.551, 0.0, 0.0], [0.0, 0.0, 29.702]], "elements": ["O", "O", "O", "O", "O", "O", "La", "La", "Sc", "Sc", "Sc", "Sc", "La", "La", "O", "O", "O", "O", "O", "O", "O", "O", "O", "O", "O", "O", "La", "La", "Sc", "Sc", "Sc", "Sc", "La", "La", "O", "O", "O", "O", "O", "O", "O", "O", "O", "O", "O", "O", "La", "La", "Sc", "Sc", "Sc", "Sc", "La", "La", "O", "O", "O", "O", "O", "O", "O", "O", "O", "O", "O", "O", "La", "La", "Sc", "Sc", "Sc", "Sc", "La", "La", "O", "O", "O", "O", "O", "O", "Rh", "Rh", "Rh", "Rh", "Rh", "Rh", "Rh", "Rh", "Rh", "Rh", "Rh", "Rh", "Rh", "Rh", "Rh", "Rh", "Rh", "Rh", "Rh", "Rh", "Rh", "Rh", "Rh", "Rh", "Rh", "Rh", "Rh", "Rh", "Rh", "Rh", "Rh", "Rh", "Rh", "Rh", "Rh", "Rh", "Rh", "Rh", "Rh", "Rh", "Rh", "Rh", "Rh", "Rh", "Rh", "Rh", "Rh", "Rh", "Rh", "Rh", "Rh", "Rh", "Rh", "Rh", "Rh", "Rh", "Rh", "Rh", "Rh", "Rh"], "positions_angstrom": [[-2.062, 4.114, 5.5], [-7.838, 4.114, 5.5], [-2.063, 8.003, 5.502], [-7.838, 8.003, 5.502], [-11.281, 2.022, 5.806], [-5.505, 2.022, 5.806], [-3.078, 6.058, 6.321], [-8.854, 6.058, 6.321], [-6.022, 0.083, 6.372], [-0.246, 0.083, 6.372], [-6.022, 3.96, 6.371], [-0.246, 3.96, 6.371], [-3.091, 2.023, 6.149], [-8.867, 2.023, 6.149], [-5.626, 6.058, 6.53], [-11.402, 6.058, 6.53], [-4.145, 3.757, 7.514], [-9.921, 3.757, 7.514], [-4.145, 0.295, 7.516], [-9.921, 0.295, 7.516], [-1.11, 3.684, 8.126], [-6.886, 3.684, 8.126], [-1.109, 0.357, 8.128], [-6.885, 0.357, 8.128], [-2.651, 6.056, 8.607], [-8.427, 6.056, 8.607], [-5.522, 2.021, 9.157], [-11.298, 2.021, 9.157], [-2.899, 8.07, 9.166], [-8.675, 8.07, 9.166], [-2.899, 4.042, 9.165], [-8.675, 4.042, 9.165], [-0.192, 6.056, 9.18], [-5.967, 6.056, 9.18], [-3.073, 2.02, 9.693], [-8.848, 2.02, 9.693], [-4.596, 4.453, 10.339], [-10.372, 4.453, 10.339], [-4.596, 7.654, 10.339], [-10.372, 7.654, 10.339], [-1.714, 4.448, 10.86], [-7.492, 4.455, 10.86], [-1.72, 7.658, 10.865], [-7.493, 7.646, 10.858], [-0.18, 2.012, 11.501], [-5.963, 2.012, 11.504], [-3.128, 6.045, 11.962], [-8.893, 6.05, 11.979], [-5.798, 8.057, 12.012], [-0.012, 8.066, 12.01], [-5.795, 4.035, 12.01], [-0.016, 4.032, 12.012], [-2.658, 2.005, 12.068], [-8.428, 2.007, 12.068], [-5.592, 6.045, 12.518], [-11.385, 6.048, 12.516], [-4.054, 3.636, 13.131], [-9.809, 3.626, 13.139], [-4.079, 0.379, 13.175], [-9.796, 0.369, 13.112], [-1.251, 3.627, 13.695], [-6.981, 3.684, 13.726], [-1.27, 0.394, 13.709], [-6.984, 0.336, 13.711], [-2.79, 6.05, 14.361], [-8.44, 6.034, 14.371], [-5.646, 2.01, 14.838], [0.2, 2.016, 14.848], [-2.992, 0.019, 14.855], [-8.74, -0.03, 14.858], [-2.985, 3.994, 14.838], [-8.754, 4.035, 14.87], [-0.317, 6.062, 14.818], [-5.98, 6.03, 14.832], [-3.242, 1.998, 15.381], [-8.759, 1.985, 15.355], [-4.791, 4.246, 15.757], [-10.636, 4.286, 15.621], [-4.84, 7.836, 15.874], [-10.647, 7.868, 15.572], [-8.314, 4.24, 17.743], [-10.76, 4.896, 17.578], [-1.487, 3.514, 17.676], [-3.852, 4.573, 17.612], [-6.148, 5.688, 17.795], [-8.358, 6.882, 17.691], [-10.747, 7.682, 17.582], [-1.473, 6.202, 17.687], [-3.812, 7.279, 17.638], [-6.15, 8.321, 17.53], [-8.375, 1.582, 17.44], [-10.81, 2.284, 17.763], [-1.457, 8.856, 17.686], [-3.671, 1.95, 17.559], [-6.098, 3.017, 17.692], [-7.612, 2.756, 19.814], [-9.944, 3.741, 19.854], [-0.711, 2.17, 19.878], [-3.026, 3.252, 19.82], [-5.32, 4.352, 19.891], [-7.629, 5.478, 19.921], [-9.985, 6.395, 19.761], [-0.685, 4.881, 19.826], [-3.042, 5.916, 19.769], [-5.319, 7.052, 19.883], [-7.576, 8.223, 19.734], [-9.954, 1.029, 19.838], [-0.684, 7.562, 19.827], [-3.01, 8.621, 19.825], [-5.297, 1.659, 19.783], [-6.863, 1.389, 21.979], [-9.174, 2.465, 21.979], [0.068, 0.85, 21.979], [-2.243, 1.927, 21.979], [-4.553, 3.003, 21.979], [-6.863, 4.079, 21.979], [-9.174, 5.155, 21.979], [0.068, 3.541, 21.979], [-2.243, 4.617, 21.979], [-4.553, 5.693, 21.979], [-6.863, 6.77, 21.979], [-9.174, 7.846, 21.979], [0.068, 6.231, 21.979], [-2.243, 7.308, 21.979], [-4.553, 8.384, 21.979], [-8.403, 3.9, 24.166], [-10.714, 4.976, 24.166], [-1.472, 3.362, 24.166], [-3.783, 4.438, 24.166], [-6.093, 5.514, 24.166], [-8.403, 6.59, 24.166], [-10.714, 7.666, 24.166], [-1.472, 6.052, 24.166], [-3.783, 7.128, 24.166], [-6.093, 8.204, 24.166], [-8.403, 1.209, 24.166], [-10.714, 2.286, 24.166], [-1.472, 8.743, 24.166], [-3.783, 1.747, 24.166], [-6.093, 2.824, 24.166]]}, "run_times": ["search of a film's placings with PET-MAD (140 atoms): 223 s on 16 vCPUs (AMD EPYC).", "r²SCAN+rVV10 relaxation of a slab, 5 runs (60 to 140 atoms): 34 to 759 s each on 16 vCPUs (AMD EPYC, Intel Xeon).", "r²SCAN+rVV10 levels of a slab (140 atoms): 134 s on 16 vCPUs (Intel Xeon)."]}